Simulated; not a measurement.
{"formula": "SrNi2Sn", "space_group": "R-3m", "property": "relaxed structure and formation energy", "method": {"name": "r²SCAN", "program": "dft", "known_error": "On alloys and other crystals with few anions or none in our tests, it missed measured formation enthalpies by 0.05 eV per atom and volumes by 1.5% on average. Its competing phases and elements may have used any of our builds. Put on one zero, their energies agreed within 0.13 meV per atom in nine of ten, but about one magnetic run in fifty ended in another state."}, "notes": ["A learned potential took the relaxation's first steps, and DFT finished it. No distortion of lower symmetry was looked for, except any that an order of spins or orbitals brings, so the crystal may be unstable against one.", "The values with spin–orbit coupling rest on a further run, with no atom moved. All the others leave it out.", "The hull is built from a list of measured and predicted phases of these elements, in the same method. Most of those were relaxed by a learned potential and then loosely by DFT, which in a few left the potential's cell as it was.", "In our tests the cohesive energies of 22 transition metals missed by 0.4 eV per atom on average, and a compound carries its elements' errors in proportion.", "The states at the Fermi level are averaged over about 0.1 eV.", "The formation energy is relative to fcc Sr (ferromagnetic in r²SCAN, unlike the real metal; the moments lower that metal by about 8 meV per Sr atom), ferromagnetic fcc Ni and grey Sn.", "r²SCAN puts grey tin, the reference for Sn, about 0.1 eV per atom too far below white tin, the metal (against the real difference in Mehl et al., arXiv:2010.07168). So a metal's formation energy can be about 0.1 eV too high for each Sn atom, as our fit to measured intermetallics also finds, with a wide scatter. That changes its energy above the hull only where elemental Sn is a competing phase."], "caution": "Some of these results are doubtful; see the notes after them.", "values": {"formation_energy_eV_per_atom": -0.321, "energy_above_hull_meV_per_atom": 76, "cohesive_energy_eV_per_atom": 3.91, "band_gap_eV": 0.0, "states_at_fermi_level_per_eV_per_atom": 0.56, "unenhanced_sommerfeld_coefficient_mJ_per_K2_per_mol_of_atoms": 1.33, "density_g_per_cm3": 6.23, "volume_Å3_per_atom": 21.55, "magnetic_order": "none", "formation_energy_with_spin_orbit_eV_per_atom": -0.322, "band_gap_with_spin_orbit_eV": 0.0, "states_at_fermi_level_with_spin_orbit_per_eV_per_atom": 0.56, "dimensions_of_bonding": 3, "is_polar": false, "nearest_neighbours_Å": {"Ni–Sn": 2.53, "Sr–Ni": 2.95}, "neighbours": {"Sr": "8 Ni (2 at 2.95 and 6 at 3.42 Å, the nearest two 180° apart) and 6 Sn at 3.64 Å", "Ni": "3 Sn at 2.53 Å, 3 Ni at 2.59 Å and 4 Sr (1 at 2.95 and 3 at 3.42 Å)", "Sn": "6 Ni at 2.53 Å and 6 Sr at 3.64 Å [distorted icosahedron]"}, "lowest_mixture_of_other_formulas": [{"formula": "SrSn", "space_group": "Cmcm", "share_of_atoms": 0.5, "formation_energy_eV_per_atom": -0.795, "structure_is_from": "the Materials Project"}, {"formula": "Ni", "share_of_atoms": 0.5}], "energy_above_that_mixture_meV_per_atom": 76}, "structure": {"cell": {"a": 4.349, "c": 15.788}, "sites": [["Sr", "3a", 0, 0, 0], ["Ni", "6c", 0, 0, 0.1867], ["Sn", "3b", 0, 0, 0.5]], "relaxed_in": "r²SCAN", "before_relaxation": {"source": "a calculated one from the Alexandria database", "space_group": "R-3m", "cell": {"a": 4.388, "c": 15.886}, "sites": [["Sr", "3a", 0, 0, 0], ["Ni", "6c", 0, 0, 0.1876], ["Sn", "3b", 0, 0, 0.5]]}}, "notes_on_the_results": {"notes": ["Another structure of this formula, one built by analogy with a form of SrNi₂Ge, in space group P6_3/mmc, lies 1 meV per atom above the crystal, which counts as a tie, and has nearly the same volume.", "No lower state came from starting with parallel or opposed spins."]}, "run_times": {"relaxation_and_ground_state": ["The learned potential PET-OMat, first guess at the structure, which DFT may not use (4 atoms): 10 s on 4 vCPUs (Intel Xeon).", "r²SCAN single point, 9 runs: from 4 s (4 atoms, 128 k-points, spin-polarised) to 14 s (8 atoms, 256 k-points, spin-polarised, light settings) on 4 vCPUs (AMD EPYC), summing to 77 s.", "r²SCAN single point, 2 runs (8 atoms, 256 k-points, spin-polarised, light settings): 9 to 11 s each on 16 vCPUs (AMD EPYC).", "r²SCAN relaxation (4 atoms, 675 k-points, 5 steps): 11 s on 4 vCPUs (AMD EPYC).", "r²SCAN relaxation (4 atoms, 2,560 k-points, 5 steps): 14 s on 16 vCPUs (AMD EPYC).", "r²SCAN single point with band energies (4 atoms, 675 k-points, bands at 264 k-points): 17 s on 4 vCPUs (AMD EPYC).", "r²SCAN single point with density of states (4 atoms, 2,000 k-points): 19 s on 4 vCPUs (AMD EPYC).", "r²SCAN+SOC single point with density of states (4 atoms, 2,000 k-points): 27 s on 16 vCPUs (AMD EPYC).", "Together these used 25 vCPU-minutes."]}}